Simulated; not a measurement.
{"formula": "C12H18N2O2", "space_group": "P2_1/c", "property": "relaxed structure and formation energy", "method": {"name": "r²SCAN+rVV10", "program": "dft", "known_error": "On molecular and organic crystals with hydrogen in our tests, none with a Hubbard U, it put 14 formation energies 0.1 eV per atom below their measured enthalpies, and made volumes 5% too small, on average. Its competing phases and elements may have used any of our builds. Put on one zero, their energies agreed within 0.13 meV per atom in nine of ten, but about one magnetic run in fifty ended in another state."}, "notes": ["A learned potential took the relaxation's first steps, and DFT finished it. No distortion of lower symmetry was looked for, except any that an order of spins or orbitals brings, so the crystal may be unstable against one.", "The hull is built from a list of measured and predicted phases of these elements, in the same method. Most of those were relaxed by a learned potential and then loosely by DFT, which in a few left the potential's cell as it was.", "The formation energy leaves out zero-point energy, which matters with so much hydrogen.", "The cohesive energy is relative to free atoms, and not to free molecules.", "An organic compound can lie far above the hull and still keep, since its bonds change only over high barriers.", "The groups are judged by their atoms' distances, and leave out bonds to metals.", "A label such as C1 counts that element's sites, in the structure's order.", "The formation energy is relative to graphite, H₂ molecules, O₂ molecules and N₂ molecules.", "Our list of phases has no other structure of this formula, so none was compared.", "In a crystal of molecules, the gap in r²SCAN+rVV10 was typically 35 to 45% narrower than by G₀W₀ in our tests."], "structure": {"cell": {"a": 5.985, "b": 7.767, "c": 10.988, "beta": 98.46}, "sites": [["C", "4e", 0.0317, 0.1665, 0.4433], ["C", "4e", 0.0972, 0.6505, 0.9489], ["C", "4e", 0.2294, 0.0248, 0.2903], ["C", "4e", 0.2322, 0.2103, 0.9773], ["C", "4e", 0.364, 0.1861, 0.8702], ["C", "4e", 0.4346, 0.1406, 0.3229], ["H", "4e", 0.0851, 0.7257, 0.1315], ["H", "4e", 0.1108, 0.0805, 0.2152], ["H", "4e", 0.1678, 0.0869, 0.0043], ["H", "4e", 0.2584, 0.1168, 0.7958], ["H", "4e", 0.2774, 0.6035, 0.7643], ["H", "4e", 0.3441, 0.2361, 0.5563], ["H", "4e", 0.4474, 0.5765, 0.1055], ["H", "4e", 0.5111, 0.1053, 0.9005], ["H", "4e", 0.4793, 0.6552, 0.2576], ["O", "4e", 0.1807, 0.7181, 0.4111], ["N", "4e", 0.1096, 0.005, 0.3964]], "relaxed_in": "r²SCAN+rVV10", "before_relaxation": {"source": "a measured one from the Crystallography Open Database", "space_group": "P2_1/c", "cell": {"a": 6.048, "b": 7.847, "c": 11.29, "beta": 97.54}, "sites": [["C", "4e", 0.0315, 0.1664, 0.4453], ["C", "4e", 0.0956, 0.6481, 0.9477], ["C", "4e", 0.2262, 0.0277, 0.2929], ["C", "4e", 0.2303, 0.2132, 0.9775], ["C", "4e", 0.3598, 0.1873, 0.8715], ["C", "4e", 0.4286, 0.1416, 0.3235], ["H", "4e", 0.0712, 0.7215, 0.1202], ["H", "4e", 0.1241, 0.0792, 0.2268], ["H", "4e", 0.1757, 0.1017, 0.0027], ["H", "4e", 0.2657, 0.1248, 0.8074], ["H", "4e", 0.2741, 0.5849, 0.766], ["H", "4e", 0.331, 0.2387, 0.5455], ["H", "4e", 0.463, 0.5851, 0.1157], ["H", "4e", 0.4945, 0.118, 0.8968], ["H", "4e", 0.498, 0.6604, 0.2488], ["O", "4e", 0.1764, 0.7224, 0.4095], ["N", "4e", 0.1086, 0.0061, 0.3983]]}}, "values": {"formation_energy_eV_per_atom": -0.244, "energy_above_hull_meV_per_atom": 110, "cohesive_energy_eV_per_atom": 4.65, "band_gap_eV": 5.04, "gap_is_direct": false, "least_direct_gap_eV": 5.1, "density_g_per_cm3": 1.46, "volume_Å3_per_atom": 7.43, "magnetic_order": "none", "covalent_groups_of_non_metals_per_formula_unit": {"C12H18N2O2": 1}, "dimensions_of_bonding": 0, "is_polar": false, "nearest_neighbours_Å": {"C–H": 1.09, "C–O": 1.23, "C–N": 1.34}, "neighbours": {"C1": "1 H at 1.10 Å, 1 N at 1.46 Å and 2 C at 1.51 and 1.54 Å", "C2": "1 O at 1.23 Å, 1 N at 1.34 Å (O–C–N 123°) and 1 C at 1.51 Å", "C3": "2 H at 1.09 and 1.10 Å (109° apart), 1 N at 1.46 Å and 1 C at 1.52 Å (N–C–C 110°)", "C4, C5 and C6": "2 H at 1.09 to 1.10 Å (107 to 108° apart) and 2 C at 1.52 to 1.54 Å (C–C–C 110 to 111°)", "H1, H2, H3, H4, H5, H6, H7, H8 and H9": "1 C at 1.09 to 1.10 Å", "O": "1 C at 1.23 Å", "N": "3 C (1 at 1.34 and 2 at 1.46 Å)"}, "lowest_mixture_of_other_formulas": [{"formula": "NH3·H2O", "space_group": "Pbca", "share_of_atoms": 0.412, "formation_energy_eV_per_atom": -0.675}, {"formula": "CH4", "space_group": "I-43m", "share_of_atoms": 0.294, "formation_energy_eV_per_atom": -0.258, "structure_is_from": "the Materials Project"}, {"formula": "C", "share_of_atoms": 0.294}], "energy_above_that_mixture_meV_per_atom": 110}, "measured": ["Measured at 123 K: a = 6.048 Å, b = 7.847 Å, c = 11.290 Å and β = 97.54° (Nonappa et al., Green Chemistry, 2011; COD 7206036). The relaxed volume is 4.9% smaller. In the measured cell, the relaxed fractional coordinates put every atom but H within 0.05 Å of its measured place, and every H within 0.17 Å. A measured place of H is often rough, above all where it was found with X-rays, which hardly see H and put it too near the atom that it is bonded to."], "notes_on_the_results": {"notes": ["The strongest bonds, judged by their lengths, form separate C₁₂H₁₈O₂N₂ groups, and the shortest contact between those is H–H at 2.17 Å. Between atoms other than H it is C–O at 3.37 Å.", "No moments survive from a start with parallel spins.", "The band gap is indirect, from the zone-boundary point k = (0.5, 0, 0) to a point near k = (0, 0.27, 0). The least direct gap lies at Γ. Here k is in the reciprocal axes of the conventional cell."]}, "run_times": {"relaxation_and_ground_state": ["The learned potential PET-MAD, first guess at the structure, which DFT may not use (68 atoms): 28 s on 4 vCPUs (AMD EPYC).", "r²SCAN+rVV10 single point (68 atoms, 16 k-points, spin-polarised): 12 s on 16 vCPUs (AMD EPYC).", "r²SCAN+rVV10 relaxation, 2 runs (68 atoms): 20 s (90 k-points, 2 steps) and 27 s (16 k-points, 13 steps) on 16 vCPUs (AMD EPYC).", "r²SCAN+rVV10 single point with band energies, 2 runs (68 atoms, 24 k-points): 10 s (bands at 19 k-points) and 25 s (bands at 76 k-points) on 16 vCPUs (AMD EPYC).", "Together these used 27 vCPU-minutes."]}}